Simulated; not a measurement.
{"formula": "As2Se3", "space_group": "R-3m", "property": "spin–orbit splittings at the band edges", "method": {"name": "r²SCAN with spin–orbit coupling", "program": "dft", "known_error": "In our tests on 11 semiconductors with no atom heavier than tellurium, r²SCAN's split-off energies were typically 5% under the measured ones (in Carrier and Wei, arXiv:cond-mat/0403409), while its gaps are usually too narrow, and its spin splittings have had only one test against measurement (Sakano et al., arXiv:1205.3005)."}, "notes": ["The bands, and so the gap, were made self-consistent with spin–orbit coupling, with no atom moved.", "The crystal has an inversion, which with time reversal keeps every level twofold, so no band's spins are split."], "caution": "The crystal's structure or ground state is in some doubt; see the notes after the results.", "values": {"r²SCAN_gap_without_the_coupling_eV": 0.58, "r²SCAN_gap_with_the_coupling_eV": 0.52, "valence_top_at": "Γ", "conduction_bottom_at": "Γ", "valence_spin_splitting_meV": 0, "valence_spin_splitting_coefficient_α_eV_Å": 0, "conduction_spin_splitting_meV": 0, "conduction_spin_splitting_coefficient_α_eV_Å": 0}, "measured": ["Measured on As2Se3 (amorphous): optical gap 1.75 eV (approximate).", "Measured on As2Se3 (amorphous): optical gap 1.76 eV (300 K, liquid quenched).", "Measured on As2Se3 (phase not stated): optical gap 1.78 eV (single crystal, 298 K, photon energy where absorption coefficient is 100 cm-1)."], "structure": {"cell": {"a": 3.772, "c": 28.113}, "sites": [["As", "6c", 0, 0, 0.3956], ["Se", "3a", 0, 0, 0], ["Se", "6c", 0, 0, 0.2193]], "relaxed_in": "r²SCAN+rVV10", "starting_structure": "a calculated one from the Open Quantum Materials Database"}, "ground_state": {"method": "r²SCAN+rVV10", "program": "dft", "energy_above_hull_meV_per_atom": 36, "magnetic_order": "none"}, "notes_on_the_results": {"notes": ["Without the coupling, neither edge is a threefold level that lies clear of the other bands, so no split-off energy is given.", "The remaining notes are on the crystal's structure and ground state.", "The crystal lies 36 meV per atom above another structure of this formula, a measured one (COD 9011471) in space group P2_1/c.", "At its size, the gap in r²SCAN+rVV10 is typically 20 to 40% too narrow, by our tests, and can be under half the real one."]}, "run_times": {"this_property": ["r²SCAN single point, 2 runs (5 atoms): 6 s (100 k-points) and 7 s (432 k-points) on 4 vCPUs (AMD EPYC).", "r²SCAN single point with band energies, 4 runs (5 atoms, 242 k-points): from 8 s (bands at 51 k-points) to 13 s (bands at 24 k-points) on 4 vCPUs, summing to 40 s.", "r²SCAN+SOC single point with band energies (5 atoms, 144 k-points, with a search for the band edges over many further k-points): 6 s on 16 vCPUs (AMD EPYC).", "Together these used 5.1 vCPU-minutes."]}}